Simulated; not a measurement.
{"formula": "C4H4CaO6", "space_group": "C2/c", "property": "point defect", "of": {"defect": "O vacancy", "site": ["O", "8f", 0.1048, 0.4605, 0.7988]}, "method": {"name": "HSE06 supercell at one k-point, with the atoms held where r²SCAN+rVV10 left them after a search in PBEsol, and corrected for its size", "program": "VASP 6.6.1, with our DFT code for the band gap and the permittivities, and pydefect 0.10.1 for the correction", "known_error": "Seven anion vacancies' levels were 0.5 eV from measured ones on average."}, "notes": ["Only the nearest neighbours are listed, so longer bonds may be left out.", "The remaining notes are on the crystal's structure and ground state.", "The gap in r²SCAN+rVV10 is typically 20 to 30% too narrow, by our tests."], "caution": "Some of these results are doubtful; see the notes after them.", "structure": {"cell": {"a": 17.462, "b": 7.839, "c": 9.404, "beta": 121.6}, "sites": [["Ca", "8f", 0.1249, 0.2308, 0.2989], ["H", "8f", 0.0745, 0.4044, 0.8511], ["H", "8f", 0.1313, 0.1044, 0.9347], ["H", "8f", 0.1549, 0.4186, 0.6509], ["H", "8f", 0.2298, 0.2237, 0.8866], ["C", "8f", 0.0262, 0.305, 0.5317], ["C", "8f", 0.1146, 0.351, 0.6906], ["C", "8f", 0.1656, 0.1863, 0.7763], ["C", "8f", 0.1886, 0.088, 0.6638], ["O", "8f", 0.0329, 0.2305, 0.419], ["O", "8f", 0.0482, 0.3393, 0.9859], ["O", "8f", 0.1048, 0.4605, 0.7988], ["O", "8f", 0.1152, 0.0805, 0.8193], ["O", "8f", 0.1695, 0.0676, 0.1419], ["O", "8f", 0.2261, 0.1683, 0.5999]], "relaxed_in": "r²SCAN+rVV10", "starting_structure": "a measured one from the Crystallography Open Database"}, "values": {"host_band_gap_eV": 6.31, "stable_charges": [2, 0], "transition_levels": [{"charges": "+2/0", "above_valence_band_eV": 1.18, "below_conduction_band_eV": 5.13}]}, "ground_state": {"method": "r²SCAN+rVV10", "program": "our DFT code", "energy_above_hull_meV_per_atom": 133, "magnetic_order": "none"}, "notes_on_the_results": {"notes": ["Charges from +2 to −2 were calculated, in a supercell of 120 atoms whose images lie 9.6 Å apart. There, at one mean-value k-point, away from Γ, VASP relaxed eleven defect structures with PBEsol, and then, with r²SCAN+rVV10, the best at each charge that the defect held. A relaxation stops, often at its first step in the second functional, once it is predicted to gain under 4 meV more in the first or 8 meV in the second, and that gain is counted. One that runs out of steps may have up to 50 meV left. The size correction (after Kumagai and Oba) uses a static permittivity of 4.7 to 5.5 by axis. Of three sites it is on the one that is lowest at a charge of 0, by 2.66 and 2.67 eV in PBEsol. Its other charges were started only there, and on another site its levels may differ. Of the six sites that O has, only three were calculated.", "VASP then ran HSE06 on three of the defect's structures and on the perfect cell, with the atoms held. Those are the states that were stable in r²SCAN or might become so, and the hybrid hasn't tested any other charge. The valence-band top is the perfect cell's highest level, moved by r²SCAN's step from its k-point to the true top, and the gap of 6.3 eV is HSE06's by our DFT code.", "As the Fermi level rises through the gap, the defect's charge goes from +2 to 0. (+2/0) lies 1.18 eV above the valence-band top and 5.13 eV below the conduction-band bottom. It takes more than one electron at once (negative U), and there the charge +1 lies 1.11 eV higher. No negative state was found to be stable in the gap.", "Counting from the valence-band top, the study from r²SCAN+rVV10's energies, in the same gap, has (+2/0) at 1.11 eV.", "At a charge of 0, its nearest H (at first 1.00 Å away) moves about 0.35 Å inwards, and one C and one H have formed a bond of 1.09 Å. At a charge of +2, one H atom nearby moves 1.6 Å towards the site, and then has 1 C at 1.10 Å, while one other H atom moves 1.1 Å away from the site, and 6 atoms have between them formed 2 H–O bonds of 0.99 to 1.14 Å and 1 C–C bond of 1.58 Å.", "HSE06 often makes so wide a gap too narrow, by a few tenths of an eV or, in the widest, by over 2 eV, so levels may lie further from one edge or both than is given, and one just inside the true gap may be missed."]}, "run_times": {"this_property": ["Our DFT code, r²SCAN single point, 2 runs (60 atoms): 9 s (24 k-points) and 16 s (72 k-points) on 16 vCPUs (AMD EPYC).", "Our DFT code, r²SCAN single point with band energies, 4 runs (60 atoms): from 12 s (24 k-points, bands at 15 k-points) to 33 s (24 k-points, bands at 64 k-points) on 16 vCPUs, summing to 75 s.", "Our DFT code, HSE06 single point (60 atoms, 16 k-points): 1.9 min on 16 vCPUs (AMD EPYC).", "Our DFT code, r²SCAN DFPT Γ-point phonons, permittivity and Born charges with their ground state (60 atoms, 24 k-points, further k-points of its own for the field's response): 5.1 min on 16 vCPUs (Intel Xeon).", "pydefect, finite-size charge corrections, 12 runs: 2 to 4 s each on 4 vCPUs, summing to 30 s.", "Its runs, timed or not, include those on the perfect crystal, and the semilocal search for the defect's structures."]}}